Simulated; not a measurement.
{"formula": "AgBSe2", "space_group": "P-1", "property": "Bader charges", "method": {"name": "r²SCAN+rVV10, with Bader's analysis of the density", "program": "our DFT code", "known_error": "In our tests on over 100 crystals, our DFT code's and VASP's mean charges of an element differed by 0.01 e in the median, and by about 0.3 e at most, in perchlorates, where our DFT code's match a calculation with all the electrons."}, "notes": ["Sites are numbered by element in the order of the structure's list, and are given only where an element's atoms differ by 0.05 e or more.", "A Bader charge is not an oxidation state: in a salt it's usually smaller, and in an alloy it also counts how the atoms share the space.", "Our own script averages the atoms' charges, and gives any maximum of the density on a bond between two like atoms of a non-metal or metalloid to those atoms.", "The remaining notes are on the crystal's structure and ground state.", "r²SCAN+rVV10 puts Cu's and Ag's filled d levels too high, so such a compound's gap is typically 0.6 to 1.1 eV too narrow, and can close."], "caution": "The crystal's structure or ground state is in some doubt; see the notes after the results.", "values": {"mean_charges_e": {"Ag": 0.29, "B": 0.84, "Se": -0.56}, "charges_of_unlike_sites_e": {"Se1": -0.6, "Se2": -0.52}, "mean_basin_volumes_Å3": {"Ag": 25.6, "B": 7.7, "Se": 32.9}}, "structure": {"cell": {"a": 5.893, "b": 6.442, "c": 6.027, "alpha": 77.5, "beta": 63.34, "gamma": 87.25}, "sites": [["Ag", "1a", 0, 0, 0], ["Ag", "1d", 0.5, 0, 0], ["B", "2i", 0.1535, 0.3873, 0.8699], ["Se", "2i", 0.1045, 0.4382, 0.2003], ["Se", "2i", 0.3988, 0.2142, 0.6583]], "relaxed_in": "r²SCAN+rVV10", "starting_structure": "a calculated one from the Alexandria database"}, "ground_state": {"method": "r²SCAN+rVV10", "program": "our DFT code", "energy_above_hull_meV_per_atom": 144, "magnetic_order": "none"}, "notes_on_the_results": {"notes": ["The remaining notes are on the crystal's structure and ground state.", "Another structure of this formula, one built by analogy with a form of CuBSe₂, in space group I-42d, lies 98 meV per atom below the crystal."]}, "run_times": {"this_property": ["Our DFT code, r²SCAN+rVV10 single point with Bader charges (8 atoms, 210 k-points): 16 s on 16 vCPUs (AMD EPYC)."]}}